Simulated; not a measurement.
{"formula": "TaH", "space_group": "Cccm", "property": "surface energy and work function", "of": {"face": "(1 1 0)", "terminations": ["TaH2, with Ta at 1.42 Å beneath it as cut", "Ta, with TaH2 at 1.42 Å beneath it as cut"]}, "method": {"name": "r²SCAN on a slab", "program": "dft", "known_error": "In our r²SCAN tests, work functions were 0.2 eV too low on average and up to 0.7 (37 faces of 16 crystals), and five elements' mean surface energies within 21% of measurement; compounds' are untested."}, "notes": ["The surface stress is rough: in our test on one face of a metal, it went from 0.8 to 1.9 N/m with the mesh and the thickness.", "The cut breaks 55.5 Ta–Ta (2.97 to 3.51 Å) and 13.9 Ta–H (1.92 Å) bonds per nm², for the two new faces together.", "The slab's two sides differ, so its energy and stress are their means, and any pair of numbers is in the order of the terminations.", "The slab is bare and stoichiometric. A learned potential (PET-OMat) chose its cut and starting positions, from which r²SCAN relaxed it, with its middle held. A reconstruction may have been missed, and no other thickness was tried.", "The values leave out spin–orbit coupling."], "structure": {"cell": {"a": 3.509, "b": 4.793, "c": 4.851}, "sites": [["Ta", "4e", 0.25, 0.25, 0], ["H", "4a", 0, 0, 0.25]], "relaxed_in": "r²SCAN", "starting_structure": "a calculated one from the Materials Cloud three-dimensional crystals database, as copied in the data set Massive Atomic Diversity", "slab": {"atoms": 24, "thickness_A": 17.0, "surface_cell": {"a": 2.97, "b": 4.85, "gamma": 90.0}}}, "values": {"mean_surface_energy_J_per_m2": 2.45, "work_function_eV": [3.9, 4.27], "mean_tensile_surface_stress_averaged_over_directions_N_per_m": 1.9, "outer_atoms_move_out_from_slab_middle_A": [{"H": 0.24, "Ta": -0.25}, {"Ta": -0.16}]}, "ground_state": {"method": "r²SCAN", "program": "dft", "energy_above_hull_meV_per_atom": 0, "magnetic_order": "none"}, "notes_on_the_results": {"notes": ["Another cut of this face gives 2.42 J/m².", "Another cut of this face gives 2.53 J/m²."]}, "run_times": {"this_property": ["The learned potential PET-OMat, first guess at the structure, which DFT may not use (4 atoms): 16 s on 4 vCPUs (Intel Xeon).", "The learned potential PET-OMat, screening and relaxations of candidate slabs, 3 runs (at most 112 atoms): from 42 s (1 face) to 2.6 min (12 faces) on 16 vCPUs (Intel Xeon), summing to 4.1 min.", "r²SCAN relaxation in a fixed cell, 5 runs (cell with vacuum): from 42 s (24 atoms, 104 k-points, 6 steps) to 87 s (48 atoms, 52 k-points, 6 steps) on 16 vCPUs (Intel Xeon), summing to 5.5 min.", "r²SCAN single point, 7 runs: from 13 s (8 atoms, 2,660 k-points) to 95 s (48 atoms, 114 k-points, cell with vacuum) on 16 vCPUs, summing to 4.8 min.", "r²SCAN single point, 2 runs (4 atoms): 31 s (5,244 k-points) and 49 s (5,130 k-points) on 4 vCPUs (Intel Xeon).", "Together these used 4.0 vCPU-hours.", "These runs were for 5 cuts of its faces together."]}}